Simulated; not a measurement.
{"formula": "In2Ga3As3S3", "space_group": "Pmm2", "property": "Seebeck coefficient against doping and temperature", "of": {"carriers": "holes"}, "method": {"name": "Boltzmann equation at a constant relaxation time, on HSE06's bands with spin–orbit coupling, as our own script fitted them to its levels and r²SCAN's", "program": "The DFT code and BoltzTraP2 26.3.1", "known_error": "In our only tests with gaps over 1 eV in r²SCAN, on three oxides and TiCoSb, whose gaps reach 2.2 eV, it fell short of all 14 measured coefficients, typically by a third. Our checks add no k-points between the lines that a note describes, so a value can occasionally be off by several times what they show, above all where many bands cross near an edge, as in a supercell."}, "notes": ["Each mass is that of one parabolic band with as many holes and the same conductivity or Seebeck coefficient.", "While one sign of carrier conducts, the coefficient depends on how the relaxation time changes with energy, and not on its length. The second set of values has scattering in proportion to the density of states, which in doped crystals missed measurements by more, nearly always falling short, and sometimes had the wrong sign.", "Doping only moves the Fermi level in the static crystal's bands, which is crude at 10²¹ per cm³. Phonon drag and polarons are left out, and whether the crystal can be so doped or so heated isn't calculated.", "The remaining notes are on the crystal's structure and ground state.", "The gap in r²SCAN+rVV10 is typically 20 to 30% too narrow, by our tests."], "caution": "Some of these results are doubtful; see the notes after them.", "structure": {"cell": {"a": 3.981, "b": 12.082, "c": 5.595}, "sites": [["In", "2g", 0, 0.3412, 0], ["Ga", "1a", 0, 0, 0.0314], ["Ga", "2h", 0.5, 0.1656, 0.5267], ["As", "1c", 0.5, 0, 0.7796], ["As", "2g", 0, 0.1656, 0.2763], ["S", "1b", 0, 0.5, 0.2558], ["S", "2h", 0.5, 0.3339, 0.7208]], "relaxed_in": "r²SCAN+rVV10", "starting_structure": "a calculated one, made by putting other elements into a structure from the Materials Project or the Crystallography Open Database and relaxing it with the learned potential PET-OMat"}, "values": {"net_doping_per_cm3": [1e+18, 1e+19, 1e+20, 1e+21], "seebeck_coefficient_microvolt_per_K": {"300 K": [433, 234, 49, 51], "600 K": [502, 305, 127, 81], "900 K": [579, 382, 202, 108]}, "seebeck_coefficient_with_scattering_by_density_of_states_microvolt_per_K": {"300 K": [419, 220, 12, 5], "600 K": [464, 265, 62, -14], "900 K": [510, 312, 115, -5]}, "seebeck_coefficient_by_axis_microvolt_per_K": {"a": {"300 K": [433, 234, 47, 48], "600 K": [500, 303, 124, 75], "900 K": [573, 376, 196, 99]}, "b": {"300 K": [null, null, null, 80], "600 K": [null, null, null, 144], "900 K": [null, null, 356, 198]}, "c": {"300 K": [435, 236, 53, 57], "600 K": [509, 312, 138, 92], "900 K": [593, 396, 219, 123]}}, "conductivity_over_relaxation_time_1e18_per_ohm_m_s": {"300 K": [0.097, 0.97, 7.1, 22], "600 K": [0.072, 0.71, 5.4, 22], "900 K": [0.049, 0.48, 4.0, 21]}, "conductivity_over_relaxation_time_by_axis_1e18_per_ohm_m_s": {"a": {"300 K": [0.24, 2.4, 18, 52], "600 K": [0.18, 1.8, 13, 50], "900 K": [0.12, 1.2, 9.7, 48]}, "b": {"300 K": [null, null, null, 2.1], "600 K": [null, null, null, 2.4], "900 K": [null, null, 0.21, 2.7]}, "c": {"300 K": [0.046, 0.46, 3.5, 13], "600 K": [0.035, 0.34, 2.7, 13], "900 K": [0.025, 0.24, 2.1, 13]}}, "undoped_seebeck_coefficient_microvolt_per_K": {"900 K": -521}, "undoped_seebeck_coefficient_with_scattering_by_density_of_states_microvolt_per_K": {"900 K": -907}, "undoped_seebeck_coefficient_by_axis_microvolt_per_K": {"a": {"900 K": -164}, "b": {"900 K": -1011}, "c": {"900 K": -725}}, "undoped_conductivity_over_relaxation_time_1e18_per_ohm_m_s": {"900 K": 0.00011}, "undoped_conductivity_over_relaxation_time_by_axis_1e18_per_ohm_m_s": {"a": {"900 K": 0.00016}, "b": {"900 K": 7.8e-05}, "c": {"900 K": 9.2e-05}}, "undoped_carriers_of_each_sign_per_cm3": {"900 K": 520000000000000.0}, "fermi_level_below_the_valence_band_top_eV": {"300 K": [-0.07, -0.01, 0.11, 0.31], "600 K": [-0.2, -0.08, 0.07, 0.29], "900 K": [-0.36, -0.18, 0.01, 0.27]}, "conductivity_mass_in_electron_masses": {"300 K": [0.29, 0.29, 0.39, 1.3], "600 K": [0.39, 0.4, 0.52, 1.3], "900 K": [0.58, 0.59, 0.7, 1.3]}, "seebeck_mass_in_electron_masses": {"300 K": [0.63, 0.59, 0.35, 1.7], "600 K": [0.54, 0.53, 0.52, 1.4], "900 K": [0.65, 0.65, 0.7, 1.3]}, "highest_power_factor_over_relaxation_time_1e10_W_per_m_K2_s": {"300 K": null, "600 K": 14, "900 K": 25}, "doping_at_that_power_factor_per_cm3": {"300 K": null, "600 K": 1e+21, "900 K": 1e+21}, "seebeck_coefficient_at_that_power_factor_microvolt_per_K": {"300 K": null, "600 K": 81, "900 K": 108}, "with_a_coefficient_of_at_least_100_microvolt_per_K": {"highest_power_factor_over_relaxation_time_1e10_W_per_m_K2_s": {"300 K": 5.7, "600 K": 9.5}, "doping_at_that_power_factor_per_cm3": {"300 K": 2e+19, "600 K": 5e+19}, "seebeck_coefficient_at_that_power_factor_microvolt_per_K": {"300 K": 180, "600 K": 177}}, "gap_of_these_bands_eV": 1.7}, "ground_state": {"method": "r²SCAN+rVV10", "program": "dft", "energy_above_hull_meV_per_atom": 35, "magnetic_order": "none"}, "notes_on_the_results": {"notes": ["The bands are r²SCAN's, corrected by a fit to HSE06's own levels at 50 k-points. Near the edges the fit misses a point that is left out of it by about 11 meV, on average.", "The bands have a gap of 1.70 eV, against a gap of 1.28 eV in r²SCAN with spin–orbit coupling.", "The sums count the calculated bands' states within 1.2 eV of the band edges, with BoltzTraP2's limit on the Fermi function's argument (fd._FD_XMAX) set to 60. For the second set, our script finds the mean squared velocity at each energy in bins of 0.005 meV, on up to eight randomly shifted k-meshes.", "BoltzTraP2 interpolated the bands from 493 k-points that symmetry leaves distinct, and misses further points near the edges by about 1 meV. The crystal's lattice planes lie up to 12.1 Å apart, so each k-point near a band edge was put on a line of 16 across the zone, at right angles to those planes. As a check, the sums were repeated with lines of half as many, and with a Fourier series that is smoother from one line to the next, each time with other random shifts. That changes the given tables of Seebeck coefficients and conductivities by 5% or less, with a coefficient's size taken as at least 86 μV/K and at most 500. Any that it changes by over 5%, or doesn't give, is null, as is an axis's coefficient wherever its conductivity is. So is any mass or power factor that rests on one, or itself changes by over 10%, or whose best doping isn't settled. The values along an axis are null wherever it conducts under 2% as well as the best, since the fit's errors of a few meV can exceed the bands' own dispersion along it.", "The undoped values hang on the gap, and the coefficient above all on the assumption that electrons and holes have the same relaxation time. At 900 K they hold only for a perfect crystal, since a real one's defects can outnumber so few carriers. At 300 and 600 K so few carriers cross the gap that they aren't given.", "The values without an axis are for grains of all orientations side by side. It can conduct under 5% as well along b as it does at best, so the coefficient there is of little use.", "The highest power factor is sought among the dopings of 10¹⁷ to 10²¹ per cm³ that give the coefficient the carriers' own sign, and leave the Fermi level within 0.5 eV of the gap. At 600 and 900 K it is still rising at one of those limits. At 600 K its coefficient is under 100 μV/K in size, so the carriers' own conduction of heat would leave a poor thermoelectric."]}, "run_times": {"this_property": ["r²SCAN single point, 2 runs (11 atoms): 9 s (32 k-points) and 29 s (140 k-points) on 4 vCPUs (AMD EPYC).", "r²SCAN single point with band energies (11 atoms, 32 k-points, bands at 80 k-points): 11 s on 16 vCPUs (AMD EPYC).", "r²SCAN single point with band energies (11 atoms, 32 k-points, bands at 11 k-points): 15 s on 4 vCPUs (AMD EPYC).", "r²SCAN+SOC single point with band energies, 6 runs (11 atoms, 32 k-points): from 18 s (bands at 8 k-points) to 57 s (bands at 78 k-points) on 16 vCPUs, summing to 4.3 min.", "Gaussian-process model of a hybrid's correction to the bands, 4 runs: 1 to 2 s each on 4 vCPUs (AMD EPYC), summing to 7 s.", "HSE06+SOC single point with band energies, 3 runs (11 atoms, 18 k-points, light settings): from 2.1 min (bands at 12 k-points) to 5.4 min (bands at 18 k-points) on 16 vCPUs, summing to 10 min.", "r²SCAN+SOC single point with band energies, 3 runs (11 atoms, 32 k-points, bands at 86 k-points): 48 to 55 s each on 16 vCPUs (Intel Xeon), summing to 2.5 min.", "BoltzTraP2, band interpolation and Boltzmann transport, 3 runs (11 atoms, 16 bands): from 23 s to 35 s (both of those: 493 irreducible k-points) on 4 vCPUs (Intel Xeon), summing to 83 s.", "Together these used 4.8 vCPU-hours."]}}